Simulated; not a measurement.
{"formula": "HfP2", "space_group": "I4/mcm", "property": "Bader charges", "method": {"name": "r²SCAN, with Bader's analysis of the density", "program": "our DFT code", "known_error": "In our tests on over 100 crystals, our DFT code's and VASP's mean charges of an element differed by 0.01 e in the median, and by about 0.3 e at most, in perchlorates, where our DFT code's match a calculation with all the electrons."}, "notes": ["A Bader charge is not an oxidation state: in a salt it's usually smaller, and in an alloy it also counts how the atoms share the space.", "Our own script averages the atoms' charges, and gives any maximum of the density on a bond between two like atoms of a non-metal or metalloid to those atoms.", "Electrons between the atoms, as in an electride, count as an atom's unless the density has a maximum there.", "The values leave out spin–orbit coupling."], "structure": {"cell": {"a": 5.597, "c": 6.528}, "sites": [["Hf", "4a", 0, 0, 0.25], ["P", "8h", 0.1371, 0.6371, 0]], "relaxed_in": "r²SCAN", "starting_structure": "a calculated one from the Alexandria database"}, "values": {"mean_charges_e": {"Hf": 1.87, "P": -0.93}, "mean_basin_volumes_Å3": {"Hf": 12.7, "P": 19.2}}, "ground_state": {"method": "r²SCAN", "program": "our DFT code", "energy_above_hull_meV_per_atom": 0, "magnetic_order": "none"}, "run_times": {"this_property": ["Our DFT code, r²SCAN single point with Bader charges (6 atoms, 10×10×10 k-mesh): 14 s on 4 vCPUs (AMD EPYC)."]}}